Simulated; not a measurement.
{"formula": "CrRh4Ge2", "space_group": "R-3m", "property": "orbital make-up of the electronic states", "method": {"name": "r²SCAN, with Löwdin's projections of the states", "program": "our DFT code", "known_error": "In our tests on 61 crystals, our DFT code and VASP agreed within 0.05 eV on a centre and 1 point on a share nine times in ten, but another choice of orbitals often changes a share by 10 to 60% of itself, and typically moves a centre by 0.1 eV, or by 0.3 for an early metal's d and 0.7 for a metal's p."}, "notes": ["Our DFT code projects the states on free atoms' orbitals, made orthogonal by Löwdin's method, and our own script averages over energy, so counts and shares are approximate.", "A shell's centre is the mean energy of the middle 80% of its filled states, over all its element's atoms, and its marks are the means around their 10% and 90% points. Its count includes its share of the bonds, so a formally empty shell has one too.", "Energies are from the Fermi level, and states are counted down to −12 eV, or −17 for Cr 3d, Ge 4s and Ge 4p. A shell may have gaps between its marks, so its centre is a mean and needn't be a level. Weight in a distant band can pull a mark far out, and the centre too.", "Densities of states are of both spins, and are converged to about 5%, except beside narrow peaks and in dips. Those at the Fermi level are averaged over about 0.1 eV, so beside a steep edge they take in its tail.", "The rest of the states lies in shells that aren't named, such as most elements' outer s, or in no orbital, as between the atoms. Most metals' empty p shells aren't projected on, so their neighbours' counts and shares take in part of that weight.", "The remaining notes are on the crystal's structure and ground state.", "r²SCAN puts the magnetic metals Cr, Fe and Co too low in energy beside many of their compounds, so one that has been made can seem unstable, most of all where that element is among its competing phases.", "r²SCAN can give a metal moments that are too large, or that the real one lacks, and can choose the wrong order."], "caution": "The crystal's structure or ground state is in some doubt; see the notes after the results.", "structure": {"cell": {"a": 4.153, "c": 20.413}, "sites": [["Cr", "3a", 0, 0, 0], ["Rh", "6c", 0, 0, 0.1246], ["Rh", "6c", 0, 0, 0.3741], ["Ge", "6c", 0, 0, 0.2458]], "relaxed_in": "r²SCAN", "starting_structure": "a calculated one from the Alexandria database"}, "values": {"filled_shells": {"Cr 3d": {"electrons_per_atom": 4.9, "centre_eV": -2.46, "lower_mark_eV": -5.3, "upper_mark_eV": -0.7}, "Rh 4d": {"electrons_per_atom": 8.4, "centre_eV": -3.0, "lower_mark_eV": -5.3, "upper_mark_eV": -1.2}, "Ge 4s": {"electrons_per_atom": 1.4, "centre_eV": -9.72, "lower_mark_eV": -10.8, "upper_mark_eV": -3.6}, "Ge 4p": {"electrons_per_atom": 2.7, "centre_eV": -4.49, "lower_mark_eV": -6.2, "upper_mark_eV": -1.6}}, "states_at_the_fermi_level_per_eV_per_atom": 0.28, "mean_states_per_eV_per_atom_in_ranges_from_the_fermi_level": {"−1.5 to 0 eV": 0.77, "−0.3 to 0 eV": 0.26, "0 to 0.3 eV": 0.6, "0 to 1.5 eV": 0.57}, "shares_at_the_fermi_level_percent": {"Rh 4d": 65, "Cr 3d": 29, "Ge 4p": 4, "the rest": 2}, "states_at_the_fermi_level_per_eV_per_atom_of_its_element": {"Cr 3d": 0.58, "Rh 4d": 0.32, "Ge 4s": 0.004, "Ge 4p": 0.039}}, "ground_state": {"method": "r²SCAN", "program": "our DFT code", "energy_above_hull_meV_per_atom": 21, "magnetic_order": "antiferromagnetic"}, "notes_on_the_results": {"notes": ["Within 1.5 eV of the Fermi level the density of states, per eV and atom and averaged over about 0.1 eV, is highest (1.49) at −1.05 eV. Within 1.5 eV of the Fermi level it is lowest (0.25) at −0.10 eV.", "The remaining notes are on the crystal's structure and ground state.", "A non-collinear magnetic order, of which none was calculated, is likely to be lower."]}, "run_times": {"this_property": ["Our DFT code, r²SCAN single point with density of states (28 atoms, 150 k-points, 10×10×10 k-mesh for the density of states, spin-polarised): 4.6 min on 16 vCPUs (AMD EPYC)."]}}